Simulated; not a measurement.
{"formula": "La2ZrO5", "space_group": "Pnma", "property": "Seebeck coefficient against doping and temperature", "of": {"carriers": "holes"}, "method": {"name": "Boltzmann equation at a constant relaxation time, on HSE06's bands with spin–orbit coupling, as our own script fitted them to its levels and r²SCAN's", "program": "The DFT code and BoltzTraP2 26.3.1", "known_error": "In our only tests with gaps over 1 eV in r²SCAN, on three oxides and TiCoSb, whose gaps reach 2.2 eV, it fell short of all 14 measured coefficients, typically by a third. Our checks add no k-points between the lines that a note describes, so a value can occasionally be off by several times what they show, above all where many bands cross near an edge, as in a supercell."}, "notes": ["Each mass is that of one parabolic band with as many holes and the same conductivity or Seebeck coefficient.", "The values without an axis are for grains of all orientations side by side.", "While one sign of carrier conducts, the coefficient depends on how the relaxation time changes with energy, and not on its length. The second set of values has scattering in proportion to the density of states, which in doped crystals missed measurements by more, nearly always falling short, and sometimes had the wrong sign.", "The highest power factor is sought among the dopings of 10¹⁷ to 10²¹ per cm³ that give the coefficient the carriers' own sign, and leave the Fermi level within 0.5 eV of the gap.", "Doping only moves the Fermi level in the static crystal's bands, which is crude at 10²¹ per cm³. Phonon drag and polarons are left out, and whether the crystal can be so doped or so heated isn't calculated.", "The remaining notes are on the crystal's structure and ground state.", "The gap in r²SCAN is typically 20 to 30% too narrow, by our tests."], "structure": {"cell": {"a": 7.765, "b": 3.907, "c": 16.525}, "sites": [["La", "4c", 0.1159, 0.25, 0.0832], ["La", "4c", 0.1322, 0.25, 0.7433], ["Zr", "4c", 0.1236, 0.25, 0.4289], ["O", "4c", 0.2882, 0.25, 0.3323], ["O", "4c", 0.3516, 0.25, 0.4986], ["O", "4c", 0.3922, 0.25, 0.6738], ["O", "4c", 0.4059, 0.25, 0.9671], ["O", "4c", 0.413, 0.25, 0.1518]], "relaxed_in": "r²SCAN", "starting_structure": "a calculated one from the Alexandria database"}, "values": {"net_doping_per_cm3": [1e+18, 1e+19, 1e+20, 1e+21], "seebeck_coefficient_microvolt_per_K": {"300 K": [697, 499, 304, 119], "600 K": [764, 566, 368, 171], "900 K": [806, 607, 409, 212]}, "seebeck_coefficient_with_scattering_by_density_of_states_microvolt_per_K": {"300 K": [611, 413, 222, 70], "600 K": [710, 512, 315, 127], "900 K": [762, 564, 366, 172]}, "seebeck_coefficient_by_axis_microvolt_per_K": {"a": {"300 K": [674, 476, 284, 118], "600 K": [761, 563, 365, 173], "900 K": [807, 608, 410, 215]}, "b": {"300 K": [701, 503, 310, 142], "600 K": [788, 590, 392, 198], "900 K": [827, 628, 430, 233]}, "c": {"300 K": [710, 512, 315, null], "600 K": [null, null, null, null], "900 K": [null, null, null, null]}}, "conductivity_over_relaxation_time_1e18_per_ohm_m_s": {"300 K": [0.0076, 0.076, 0.75, 6.5], "600 K": [0.005, 0.049, 0.49, null], "900 K": [null, null, null, null]}, "conductivity_over_relaxation_time_by_axis_1e18_per_ohm_m_s": {"a": {"300 K": [0.0073, 0.072, 0.69, 5.3], "600 K": [0.0043, 0.043, 0.42, 3.6], "900 K": [0.003, 0.03, 0.29, 2.6]}, "b": {"300 K": [0.0038, 0.037, 0.37, 3.2], "600 K": [0.0028, 0.028, 0.28, 2.6], "900 K": [0.0022, 0.022, 0.21, 2.0]}, "c": {"300 K": [0.012, 0.12, 1.2, null], "600 K": [null, null, null, null], "900 K": [null, null, null, null]}}, "fermi_level_below_the_valence_band_top_eV": {"300 K": [-0.14, -0.08, -0.02, 0.06], "600 K": [-0.35, -0.23, -0.11, 0.02], "900 K": [-0.59, -0.41, -0.23, -0.04]}, "conductivity_mass_in_electron_masses": {"300 K": [3.7, 3.7, 3.8, 4.3], "600 K": [5.7, 5.7, 5.8, null], "900 K": [null, null, null, null]}, "seebeck_mass_in_electron_masses": {"300 K": [4.8, 4.9, 4.9, 4.5], "600 K": [4.1, 4.1, 4.0, 3.7], "900 K": [3.7, 3.7, 3.7, 3.6]}, "highest_power_factor_over_relaxation_time_1e10_W_per_m_K2_s": {"300 K": 11, "600 K": null, "900 K": null}, "doping_at_that_power_factor_per_cm3": {"300 K": 5e+20, "600 K": null, "900 K": null}, "seebeck_coefficient_at_that_power_factor_microvolt_per_K": {"300 K": 175, "600 K": null, "900 K": null}, "gap_of_these_bands_eV": 5.2}, "ground_state": {"method": "r²SCAN", "program": "dft", "energy_above_hull_meV_per_atom": 20, "magnetic_order": "none"}, "notes_on_the_results": {"notes": ["The bands are r²SCAN's, corrected by a fit to HSE06's own levels at 36 k-points. Near the edges the fit misses a point that is left out of it by about 4 meV, on average.", "The bands have a gap of 5.20 eV, against a gap of 4.24 eV in r²SCAN with spin–orbit coupling. HSE06 places f bands only roughly, so these results would be unreliable if the narrow f bands of La lay near a band edge, which this calculation doesn't tell.", "The sums count the calculated bands' states within 1.2 eV of the band edges, with BoltzTraP2's limit on the Fermi function's argument (fd._FD_XMAX) set to 60. For the second set, our script finds the mean squared velocity at each energy in bins of 0.005 meV, on up to eight randomly shifted k-meshes.", "BoltzTraP2 interpolated the bands from 315 k-points that symmetry leaves distinct, and misses further points near the edges by about 1 meV. The crystal's lattice planes lie up to 16.5 Å apart, so each k-point near a band edge was put on a line of 16 across the zone, at right angles to those planes. As a check, the sums were repeated with lines of half as many, and with a Fourier series that is smoother from one line to the next, each time with other random shifts. That changes the given tables of Seebeck coefficients and conductivities by 5% or less, with a coefficient's size taken as at least 86 μV/K and at most 500. Any that it changes by over 5%, or doesn't give, is null, as is an axis's coefficient wherever its conductivity is. So is any mass or power factor that rests on one, or itself changes by over 10%, or whose best doping isn't settled."]}, "run_times": {"this_property": ["r²SCAN+SOC single point with band energies, 5 runs (32 atoms, 16 k-points): from 18 s (bands at 6 k-points) to 3.9 min (bands at 46 k-points) on 16 vCPUs, summing to 8.6 min.", "Gaussian-process model of a hybrid's correction to the bands, 3 runs: 2 to 3 s each on 4 vCPUs (AMD EPYC), summing to 7 s.", "HSE06+SOC single point with band energies, 5 runs (32 atoms, 15 k-points, bands at 6 k-points, light settings): 14 to 23 min each on 8 vCPUs (Intel Xeon), summing to 90 min.", "r²SCAN+SOC single point with band energies, 5 runs (32 atoms, 16 k-points, bands at 48 k-points): 95 s to 3.3 min each on 16 vCPUs (Intel Xeon), summing to 12 min.", "BoltzTraP2, band interpolation and Boltzmann transport, 3 runs (32 atoms, 34 bands): from 23 s (174 irreducible k-points) to 40 s (315 irreducible k-points) on 4 vCPUs (AMD EPYC), summing to 93 s.", "Together these used 18 vCPU-hours."]}}